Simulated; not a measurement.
{"formula": "LiCaBrCl2", "space_group": "P2_1/m", "property": "band gap", "method": {"name": "HSE06, without phonons or spin–orbit coupling, but for the values that name the coupling", "program": "dft"}, "notes": ["HSE06's band edges were sought on its k-mesh, at points where the ground state's bands lie at or near their edges, and where its own levels pointed to a narrower gap. So a place that symmetry doesn't fix is usually taken from those bands, and is only rough.", "Coordinates of k are in the reciprocal axes of the conventional cell."], "values": {"band_gap_eV": 6.41, "gap_type": "indirect", "valence_top_at": "near k = (0.31, 0, −0.38)", "conduction_bottom_at": "Γ", "least_direct_gap_eV": 6.53, "least_direct_gap_at": "Γ", "band_gap_with_spin_orbit_eV": 6.35}, "structure": {"cell": {"a": 7.512, "b": 4.319, "c": 8.057, "beta": 95.41}, "sites": [["Li", "2e", 0.1433, 0.25, 0.4518], ["Ca", "2e", 0.7349, 0.25, 0.08], ["Br", "2e", 0.1402, 0.25, 0.1396], ["Cl", "2e", 0.4562, 0.25, 0.8248], ["Cl", "2e", 0.8154, 0.25, 0.4334]], "relaxed_in": "r²SCAN+rVV10", "starting_structure": "a calculated one from the Alexandria database"}, "ground_state": {"method": "r²SCAN+rVV10", "program": "dft", "energy_above_hull_meV_per_atom": 47, "band_gap_eV": 5.71, "magnetic_order": "none"}, "notes_on_the_results": {"notes": ["The gap with spin–orbit coupling is HSE06's, less the 0.06 eV that the coupling takes from the gap in r²SCAN on this structure."], "on_the_method": {"known_error": "In our tests on 19 halides to which it gave over 6 eV, HSE06 was 2 eV narrower than the measured gap on average."}}, "run_times": {"this_property": ["HSE06 single point with band energies (10 atoms, 30 k-points, bands at 10 k-points): 11 s on 16 vCPUs (Intel Xeon).", "r²SCAN single point, 2 runs (10 atoms): 7 s (36 k-points) and 15 s (150 k-points) on 4 vCPUs (Intel Xeon).", "r²SCAN single point with band energies (10 atoms, 36 k-points, bands at 100 k-points): 7 s on 16 vCPUs (Intel Xeon).", "r²SCAN single point with band energies, 2 runs (10 atoms, 36 k-points): 12 s (bands at 34 k-points) and 22 s (bands at 37 k-points) on 4 vCPUs (Intel Xeon).", "r²SCAN+SOC single point with band energies (10 atoms, 36 k-points, with a search for the band edges over many further k-points): 11 s on 16 vCPUs (Intel Xeon).", "Together these used 11 vCPU-minutes.", "Of these, the runs added for a study of the band edges with spin–orbit coupling (methods run: r²SCAN, r²SCAN+SOC) used 8.5 vCPU-minutes.", "A calculation may also rest on runs that weren't added for it."]}}